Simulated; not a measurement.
{"formula": "CrVO4", "space_group": "C2/m", "property": "band gap and magnetic moments under pressure", "method": {"name": "r²SCAN+U (U = 1 eV on Cr and 1 eV on V), from cells of slightly less and more volume with the shape and atoms relaxed, at 0 K", "program": "dft", "known_error": "In our tests of r²SCAN on nine mostly stiff crystals without moments, the gap's dE/d ln V was on average 1.0 eV from the measured one and its dE/dP 7 meV per GPa, though a soft crystal's error per GPa can be many times that, and those tests say nothing of a magnet's slopes."}, "notes": ["The remaining notes are on the crystal's structure and ground state.", "A crystal with this formula and space group has been made, but this one began from another, predicted structure, and needn't have the same arrangement of atoms.", "In our tests on oxides, the gap in r²SCAN with a U missed measured ones by 0.5 eV on average, and was about as often too wide as too narrow.", "r²SCAN+U can choose the wrong magnetic order, or give one to a crystal that really has none."], "caution": "Some of these results are doubtful; see the notes after them.", "structure": {"cell": {"a": 11.87, "b": 3.737, "c": 6.426, "beta": 107.59}, "sites": [["Cr", "4i", 0.2058, 0, 0.313], ["V", "4i", 0.1014, 0, 0.7297], ["O", "4i", 0.0488, 0, 0.3473], ["O", "4i", 0.1442, 0, 0.9982], ["O", "4i", 0.2568, 0, 0.643], ["O", "4i", 0.3705, 0, 0.3085]], "relaxed_in": "r²SCAN+U (U = 1 eV on Cr and 1 eV on V)", "starting_structure": "a calculated one from the Open Quantum Materials Database"}, "values": {"gap_slope_with_pressure_meV_per_GPa": null, "gap_slope_with_log_volume_eV": null, "least_direct_gap_slope_with_log_volume_eV": 2.7, "log_moment_slope_with_log_volume": -0.05, "hydrostatic_bulk_modulus_GPa": 158}, "measured": ["Measured on CrVO4 (orthorhombic CrVO4-type (phase III), Cmcm): bulk modulus 63 GPa (300 K, high-pressure powder XRD).", "Measured on CrVO4 (CrVO4-type, Cmcm): bulk modulus 63 GPa."], "ground_state": {"method": "r²SCAN+U", "program": "dft", "energy_above_hull_meV_per_atom": 31, "band_gap_eV": 1.23, "magnetic_order": "ferromagnetic"}, "notes_on_the_results": {"notes": ["With 2% less and more volume (steps of 0.02 in ln V), and the shape and atoms relaxed, in the same magnetic order, the pressure changes by +3.39 and −2.94 GPa, which is a bulk modulus of 158 GPa. Each 1% of volume changes a by 0.28%, b by 0.23% and c by 0.49%, and the angles too.", "The r²SCAN+U gap changes by −30 meV when squeezed and by +41 meV when stretched. Those make no single slope. The squeezed side alone gives a dE/d ln V of 1.52 eV and the stretched side 2.05, and neither counts as a result.", "The least direct gap changes by −52 meV when squeezed and by +56 meV when stretched, so its dE/d ln V is 2.70 eV and its dE/dP is −17.1 meV per GPa.", "The integral of the spin density's size, which is 0.56 μB per atom, changes by +0.10% when squeezed and by −0.12% when stretched, so d ln m/d ln V is −0.05. The net moment doesn't change.", "The remaining notes are on the crystal's structure and ground state.", "The crystal lies 31 meV per atom above another structure of this formula, a measured one (COD 1537316) in space group Cmcm."]}, "run_times": {"this_property": ["r²SCAN+U relaxation in a fixed cell, 9 runs (12 atoms, 288 k-points, spin-polarised): from 16 s (3 steps) to 77 s (6 steps) on 16 vCPUs, summing to 5.4 min.", "r²SCAN+U single point with band energies, 3 runs (12 atoms, 288 k-points, bands at 68 k-points, spin-polarised): 16 to 29 s each on 16 vCPUs (Intel Xeon), summing to 70 s.", "Together these used 1.8 vCPU-hours."]}}